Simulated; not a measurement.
{"formula": "Li8IrO6", "space_group": "R-3", "property": "infrared spectrum", "method": {"name": "PBEsol+U (U = 2.5 eV on Ir), from the harmonic vibrations at Γ and the Born charges", "program": "dft", "known_error": "In our tests of r²SCAN on 200 measured infrared and Raman lines of 41 crystals, half of the frequencies were within 1.6% and nine in ten within 7%, soft ones worst, but no intensity was compared with a measurement; none of those tests was on a magnet or was in PBEsol+U."}, "notes": ["By symmetry, the optical modes are 7Ag + 7Eg, seen in Raman spectra alone; and 7Au + 7Eu, seen in infrared spectra alone.", "Only a few kinds of bond are examined in naming a mode's motion, so it may also stretch others.", "The magnetic order has less symmetry than the atoms, and the modes are averaged over its domains, so any splitting that it causes is left out.", "The lines are at their harmonic, transverse frequencies. Stability away from Γ wasn't calculated. Intensities are areas, averaged over directions and for a mole of the formula as it's written. A relative one has the largest as 100, and is null where symmetry forbids the line. Brackets give the direction of the field that is absorbed. Only the main shares of the kinetic energy are given.", "The remaining notes are on the crystal's structure and ground state.", "The ground state's two gaps alone don't show whether spin–orbit coupling has inverted the bands.", "The magnetic orders were compared without spin–orbit coupling, which is strong on Ir, and can change which is lowest.", "r²SCAN can choose the wrong magnetic order, or give one to a crystal that really has none."], "caution": "Some of these results are doubtful; see the notes after them.", "values": {"infrared_active_lines": 14, "strongest_line_cm-1": 563, "its_intensity_km_per_mol": 4282, "total_intensity_km_per_mol": 8627, "highest_polar_longitudinal_frequency_cm-1": 734, "lines": [{"frequency_cm-1": 190, "symmetry": "Eg", "relative_intensity": null, "raman_active": true, "kinetic_energy": "Li 60%, O 40%"}, {"frequency_cm-1": 219, "symmetry": "Ag", "relative_intensity": null, "raman_active": true, "kinetic_energy": "Li 63%, O 37%"}, {"frequency_cm-1": 231, "symmetry": "Eu (⊥ c)", "relative_intensity": 9, "raman_active": false, "kinetic_energy": "Li 66%, O 23%"}, {"frequency_cm-1": 244, "symmetry": "Au (∥ c)", "relative_intensity": 11, "raman_active": false, "kinetic_energy": "Li 79%, Ir 19%"}, {"frequency_cm-1": 270, "symmetry": "Eg", "relative_intensity": null, "raman_active": true, "kinetic_energy": "O 57%, Li 43%"}, {"frequency_cm-1": 281, "symmetry": "Eu (⊥ c)", "relative_intensity": 16, "raman_active": false, "kinetic_energy": "O 47%, Li 41%"}, {"frequency_cm-1": 320, "symmetry": "Au (∥ c)", "relative_intensity": 7, "raman_active": false, "kinetic_energy": "O 69%, Ir 16%"}, {"frequency_cm-1": 333, "symmetry": "Eu (⊥ c)", "relative_intensity": 0, "raman_active": false, "kinetic_energy": "O 59%, Li 27%"}, {"frequency_cm-1": 371, "symmetry": "Au (∥ c)", "relative_intensity": 11, "raman_active": false, "kinetic_energy": "O 64%, Li 33%"}, {"frequency_cm-1": 375, "symmetry": "Ag", "relative_intensity": null, "raman_active": true, "kinetic_energy": "O 69%, Li 31%"}, {"frequency_cm-1": 377, "symmetry": "Eg", "relative_intensity": null, "raman_active": true, "kinetic_energy": "O 84%, Li 16%"}, {"frequency_cm-1": 387, "symmetry": "Eu (⊥ c)", "relative_intensity": 5, "raman_active": false, "kinetic_energy": "Li 87%", "motion": "stretches Li–O"}, {"frequency_cm-1": 403, "symmetry": "Eg", "relative_intensity": null, "raman_active": true, "kinetic_energy": "Li 94%"}, {"frequency_cm-1": 414, "symmetry": "Ag", "relative_intensity": null, "raman_active": true, "kinetic_energy": "O 66%, Li 34%"}, {"frequency_cm-1": 449, "symmetry": "Au (∥ c)", "relative_intensity": 33, "raman_active": false, "kinetic_energy": "Li 57%, O 43%"}, {"frequency_cm-1": 459, "symmetry": "Ag", "relative_intensity": null, "raman_active": true, "kinetic_energy": "Li 81%, O 19%"}, {"frequency_cm-1": 470, "symmetry": "Eu (⊥ c)", "relative_intensity": 0, "raman_active": false, "kinetic_energy": "O 63%, Li 36%"}, {"frequency_cm-1": 478, "symmetry": "Eg", "relative_intensity": null, "raman_active": true, "kinetic_energy": "O 67%, Li 33%"}, {"frequency_cm-1": 523, "symmetry": "Ag", "relative_intensity": null, "raman_active": true, "kinetic_energy": "Li 79%, O 21%"}, {"frequency_cm-1": 523, "symmetry": "Au (∥ c)", "relative_intensity": 0, "raman_active": false, "kinetic_energy": "Li 68%, O 32%", "motion": "stretches Li–O"}, {"frequency_cm-1": 553, "symmetry": "Eg", "relative_intensity": null, "raman_active": true, "kinetic_energy": "Li 59%, O 41%"}, {"frequency_cm-1": 562, "symmetry": "Au (∥ c)", "relative_intensity": 4, "raman_active": false, "kinetic_energy": "Li 59%, O 39%"}, {"frequency_cm-1": 563, "symmetry": "Eu (⊥ c)", "relative_intensity": 100, "raman_active": false, "kinetic_energy": "O 54%, Li 44%", "motion": "stretches Li–O"}, {"frequency_cm-1": 603, "symmetry": "Eg", "relative_intensity": null, "raman_active": true, "kinetic_energy": "Li 94%", "motion": "stretches Li–O"}, {"frequency_cm-1": 606, "symmetry": "Eu (⊥ c)", "relative_intensity": 2, "raman_active": false, "kinetic_energy": "Li 83%, O 15%", "motion": "stretches Li–O"}, {"frequency_cm-1": 616, "symmetry": "Ag", "relative_intensity": null, "raman_active": true, "kinetic_energy": "Li 88%"}, {"frequency_cm-1": 619, "symmetry": "Au (∥ c)", "relative_intensity": 3, "raman_active": false, "kinetic_energy": "Li 74%, O 24%", "motion": "stretches Li–O"}, {"frequency_cm-1": 659, "symmetry": "Ag", "relative_intensity": null, "raman_active": true, "kinetic_energy": "O 74%, Li 26%", "motion": "stretches Li–O"}]}, "structure": {"cell": {"a": 5.387, "c": 14.914}, "sites": [["Li", "6c", 0, 0, 0.3415], ["Li", "18f", 0.0159, 0.3676, 0.8827], ["Ir", "3a", 0, 0, 0], ["O", "18f", 0.0106, 0.3158, 0.0801]], "relaxed_in": "r²SCAN", "starting_structure": "a calculated one from the Materials Project"}, "ground_state": {"method": "r²SCAN", "program": "dft", "energy_above_hull_meV_per_atom": 13, "magnetic_order": "antiferromagnetic"}, "notes_on_the_results": {"notes": ["In r²SCAN the gap is under 0.3 eV, so the crystal was relaxed again in PBEsol+U, with a U of 2.5 eV on Ir. These results are for that crystal, and the structure that is given is the one from which it began. The new cell is 0.1% larger, and its gap on the k-mesh is 0.59 eV.", "The Born charges, as means over directions and each element's atoms, are 1.04 for Li, 2.99 for Ir and −1.89 for O. A line's dipole needn't follow from the mean Born charges, since their principal values run from 0.62 to 1.33 for Li and from −2.93 to −1.29 for O.", "Spin–orbit coupling may invert the bands, and these values, which leave it out, could then be far off.", "The remaining notes are on the crystal's structure and ground state.", "Without a U, the gap in r²SCAN of a compound with moments on an open d shell can be several times too narrow.", "Spin–orbit coupling takes the ground state's largest spin moment from 0.50 to 0.17 μB."]}, "run_times": {"this_property": ["PBEsol+U single point, 4 runs (30 atoms, spin-polarised): from 10 s (48 k-points) to 21 s (168 k-points) on 16 vCPUs, summing to 65 s.", "PBEsol+U search for the lowest filling of the orbitals (30 atoms, 12 k-points, spin-polarised, light settings): 37 s on 4 vCPUs (AMD EPYC).", "PBEsol+U relaxation (30 atoms, 80 k-points, spin-polarised, 12 steps): 42 s on 16 vCPUs (AMD EPYC).", "PBEsol+U single point with band energies, 3 runs (30 atoms, 168 k-points, spin-polarised): from 14 s (bands at 30 k-points) to 44 s (bands at 275 k-points) on 16 vCPUs (AMD EPYC), summing to 85 s.", "PBEsol+U DFPT Γ-point phonons, permittivity and Born charges with their ground state (30 atoms, 168 k-points, further k-points of its own for the field's response, spin-polarised): 5.3 min on 16 vCPUs (AMD EPYC).", "Together these used 2.3 vCPU-hours."]}}